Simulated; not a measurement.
{"formula": "Ca6RuN5", "space_group": "Cmcm", "property": "infrared spectrum", "method": {"name": "r²SCAN, from the harmonic vibrations at Γ and the Born charges, with those charges from Berry phases, and with the electronic permittivity in HSE06", "program": "dft", "known_error": "In our tests of r²SCAN on 200 measured infrared and Raman lines of 41 crystals, half of the frequencies were within 1.6% and nine in ten within 7%, soft ones worst, but no intensity was compared with a measurement; none of those tests was on a magnet."}, "notes": ["In our tests HSE06's electronic permittivity was 5% below the measured one in MnO, and 7 to 25% below PBEsol+U's in four oxides.", "By symmetry, the optical modes are 10Ag + 10B1g + 7B2g + 9B3g, seen in Raman spectra alone; 9B1u + 10B2u + 8B3u, seen in infrared spectra alone; and 6Au, seen in neither.", "Only a few kinds of bond are examined in naming a mode's motion, so it may also stretch others.", "The lines are at their harmonic, transverse frequencies. Stability away from Γ wasn't calculated. Intensities are areas, averaged over directions and for a mole of the formula as it's written. A relative one has the largest as 100, and is null where symmetry forbids the line. Brackets give the direction of the field that is absorbed. Only the main shares of the kinetic energy are given.", "The remaining notes are on the crystal's structure and ground state.", "r²SCAN can choose the wrong magnetic order, or give one to a crystal that really has none."], "caution": "The crystal's structure or ground state is in some doubt; see the notes after the results.", "structure": {"cell": {"a": 10.769, "b": 6.297, "c": 12.378}, "sites": [["Ca", "8f", 0, 0.0954, 0.118], ["Ca", "16h", 0.196, 0.3004, 0.6174], ["Ru", "4c", 0, 0.4815, 0.25], ["N", "4c", 0, 0.792, 0.25], ["N", "8e", 0.1674, 0, 0], ["N", "8g", 0.1533, 0.3484, 0.25]], "relaxed_in": "r²SCAN", "starting_structure": "a guess, made by putting other elements into another crystal's structure, and relaxing or resizing it with learned potentials"}, "values": {"infrared_active_lines": 27, "strongest_line_cm-1": 601, "its_intensity_km_per_mol": 3060, "total_intensity_km_per_mol": 12136, "highest_polar_longitudinal_frequency_cm-1": 789, "lines": [{"frequency_cm-1": 36, "symmetry": "Au", "relative_intensity": null, "raman_active": false, "kinetic_energy": "Ca 83%, N 17%"}, {"frequency_cm-1": 58, "symmetry": "B1g", "relative_intensity": null, "raman_active": true, "kinetic_energy": "Ru 72%, Ca 18%", "motion": "shifts RuN₃ groups"}, {"frequency_cm-1": 60, "symmetry": "B1u (∥ c)", "relative_intensity": 0, "raman_active": false, "kinetic_energy": "Ca 85%"}, {"frequency_cm-1": 86, "symmetry": "Ag", "relative_intensity": null, "raman_active": true, "kinetic_energy": "Ru 43%, Ca 39%, N 18%", "motion": "shifts RuN₃ groups"}, {"frequency_cm-1": 87, "symmetry": "B3u (∥ a)", "relative_intensity": 0, "raman_active": false, "kinetic_energy": "Ru 56%, Ca 36%"}, {"frequency_cm-1": 98, "symmetry": "B2g", "relative_intensity": null, "raman_active": true, "kinetic_energy": "Ca 78%, N 22%"}, {"frequency_cm-1": 112, "symmetry": "B1u (∥ c)", "relative_intensity": 0, "raman_active": false, "kinetic_energy": "Ca 64%, Ru 31%"}, {"frequency_cm-1": 116, "symmetry": "B3g", "relative_intensity": null, "raman_active": true, "kinetic_energy": "Ca 88%"}, {"frequency_cm-1": 132, "symmetry": "B3g", "relative_intensity": null, "raman_active": true, "kinetic_energy": "Ru 80%, Ca 19%", "motion": "shifts RuN₃ groups"}, {"frequency_cm-1": 136, "symmetry": "B1g", "relative_intensity": null, "raman_active": true, "kinetic_energy": "Ca 89%"}, {"frequency_cm-1": 152, "symmetry": "B2u (∥ b)", "relative_intensity": 11, "raman_active": false, "kinetic_energy": "Ca 48%, Ru 36%, N 16%"}, {"frequency_cm-1": 155, "symmetry": "Au", "relative_intensity": null, "raman_active": false, "kinetic_energy": "Ca 94%"}, {"frequency_cm-1": 157, "symmetry": "B3g", "relative_intensity": null, "raman_active": true, "kinetic_energy": "Ca 89%"}, {"frequency_cm-1": 158, "symmetry": "B1u (∥ c)", "relative_intensity": 0, "raman_active": false, "kinetic_energy": "Ca 98%"}, {"frequency_cm-1": 169, "symmetry": "Ag", "relative_intensity": null, "raman_active": true, "kinetic_energy": "Ca 71%, Ru 17%"}, {"frequency_cm-1": 173, "symmetry": "B1g", "relative_intensity": null, "raman_active": true, "kinetic_energy": "N 71%, Ca 29%", "motion": "turns RuN₃ groups"}, {"frequency_cm-1": 173, "symmetry": "B2u (∥ b)", "relative_intensity": 2, "raman_active": false, "kinetic_energy": "Ca 92%"}, {"frequency_cm-1": 181, "symmetry": "B2g", "relative_intensity": null, "raman_active": true, "kinetic_energy": "Ca 97%"}, {"frequency_cm-1": 181, "symmetry": "B3g", "relative_intensity": null, "raman_active": true, "kinetic_energy": "Ca 72%, N 28%"}, {"frequency_cm-1": 187, "symmetry": "B1u (∥ c)", "relative_intensity": 3, "raman_active": false, "kinetic_energy": "N 69%, Ca 26%", "motion": "turns RuN₃ groups"}, {"frequency_cm-1": 190, "symmetry": "B3u (∥ a)", "relative_intensity": 5, "raman_active": false, "kinetic_energy": "N 78%, Ca 22%", "motion": "turns RuN₃ groups"}, {"frequency_cm-1": 192, "symmetry": "Ag", "relative_intensity": null, "raman_active": true, "kinetic_energy": "Ca 97%"}, {"frequency_cm-1": 198, "symmetry": "B3g", "relative_intensity": null, "raman_active": true, "kinetic_energy": "N 52%, Ca 48%"}, {"frequency_cm-1": 202, "symmetry": "B2u (∥ b)", "relative_intensity": 2, "raman_active": false, "kinetic_energy": "Ca 82%, N 18%"}, {"frequency_cm-1": 203, "symmetry": "B3u (∥ a)", "relative_intensity": 11, "raman_active": false, "kinetic_energy": "Ca 66%, N 34%"}, {"frequency_cm-1": 204, "symmetry": "B1u (∥ c)", "relative_intensity": 17, "raman_active": false, "kinetic_energy": "Ca 54%, Ru 37%"}, {"frequency_cm-1": 206, "symmetry": "B2u (∥ b)", "relative_intensity": 0, "raman_active": false, "kinetic_energy": "Ca 86%"}, {"frequency_cm-1": 210, "symmetry": "B2g", "relative_intensity": null, "raman_active": true, "kinetic_energy": "N 68%, Ca 32%", "motion": "turns RuN₃ groups"}, {"frequency_cm-1": 216, "symmetry": "Au", "relative_intensity": null, "raman_active": false, "kinetic_energy": "N 85%, Ca 15%", "motion": "turns RuN₃ groups"}, {"frequency_cm-1": 218, "symmetry": "B1g", "relative_intensity": null, "raman_active": true, "kinetic_energy": "Ca 89%"}, {"frequency_cm-1": 219, "symmetry": "Ag", "relative_intensity": null, "raman_active": true, "kinetic_energy": "Ca 91%"}, {"frequency_cm-1": 223, "symmetry": "B1g", "relative_intensity": null, "raman_active": true, "kinetic_energy": "N 79%, Ca 20%", "motion": "bends RuN₃ groups"}, {"frequency_cm-1": 237, "symmetry": "Au", "relative_intensity": null, "raman_active": false, "kinetic_energy": "Ca 98%"}, {"frequency_cm-1": 237, "symmetry": "B3u (∥ a)", "relative_intensity": 33, "raman_active": false, "kinetic_energy": "Ca 61%, N 39%"}, {"frequency_cm-1": 242, "symmetry": "B1u (∥ c)", "relative_intensity": 17, "raman_active": false, "kinetic_energy": "N 81%, Ca 17%"}, {"frequency_cm-1": 251, "symmetry": "B1u (∥ c)", "relative_intensity": 6, "raman_active": false, "kinetic_energy": "Ca 83%, N 17%"}, {"frequency_cm-1": 251, "symmetry": "B2g", "relative_intensity": null, "raman_active": true, "kinetic_energy": "Ca 94%"}, {"frequency_cm-1": 256, "symmetry": "Ag", "relative_intensity": null, "raman_active": true, "kinetic_energy": "N 52%, Ca 46%"}, {"frequency_cm-1": 258, "symmetry": "B2g", "relative_intensity": null, "raman_active": true, "kinetic_energy": "Ca 93%"}, {"frequency_cm-1": 259, "symmetry": "B3g", "relative_intensity": null, "raman_active": true, "kinetic_energy": "Ca 58%, N 33%"}, {"frequency_cm-1": 261, "symmetry": "B2u (∥ b)", "relative_intensity": 5, "raman_active": false, "kinetic_energy": "Ca 89%"}, {"frequency_cm-1": 265, "symmetry": "B3g", "relative_intensity": null, "raman_active": true, "kinetic_energy": "Ca 68%, N 29%"}, {"frequency_cm-1": 270, "symmetry": "B3u (∥ a)", "relative_intensity": 6, "raman_active": false, "kinetic_energy": "Ca 69%, N 22%"}, {"frequency_cm-1": 293, "symmetry": "B1g", "relative_intensity": null, "raman_active": true, "kinetic_energy": "Ca 84%"}, {"frequency_cm-1": 296, "symmetry": "Au", "relative_intensity": null, "raman_active": false, "kinetic_energy": "Ca 99%"}, {"frequency_cm-1": 296, "symmetry": "B2u (∥ b)", "relative_intensity": 6, "raman_active": false, "kinetic_energy": "N 69%, Ca 17%", "motion": "bends RuN₃ groups"}, {"frequency_cm-1": 304, "symmetry": "B1g", "relative_intensity": null, "raman_active": true, "kinetic_energy": "Ca 64%, N 36%"}, {"frequency_cm-1": 310, "symmetry": "Ag", "relative_intensity": null, "raman_active": true, "kinetic_energy": "Ca 52%, N 37%"}, {"frequency_cm-1": 332, "symmetry": "Ag", "relative_intensity": null, "raman_active": true, "kinetic_energy": "Ca 99%"}, {"frequency_cm-1": 333, "symmetry": "B3u (∥ a)", "relative_intensity": 0, "raman_active": false, "kinetic_energy": "Ca 76%, N 23%"}, {"frequency_cm-1": 342, "symmetry": "B3g", "relative_intensity": null, "raman_active": true, "kinetic_energy": "Ca 58%, N 39%"}, {"frequency_cm-1": 360, "symmetry": "B2g", "relative_intensity": null, "raman_active": true, "kinetic_energy": "N 94%"}, {"frequency_cm-1": 362, "symmetry": "B1u (∥ c)", "relative_intensity": 0, "raman_active": false, "kinetic_energy": "N 90%"}, {"frequency_cm-1": 362, "symmetry": "B1g", "relative_intensity": null, "raman_active": true, "kinetic_energy": "N 96%"}, {"frequency_cm-1": 362, "symmetry": "Au", "relative_intensity": null, "raman_active": false, "kinetic_energy": "N 90%"}, {"frequency_cm-1": 367, "symmetry": "B3u (∥ a)", "relative_intensity": 35, "raman_active": false, "kinetic_energy": "N 88%"}, {"frequency_cm-1": 372, "symmetry": "B2u (∥ b)", "relative_intensity": 42, "raman_active": false, "kinetic_energy": "N 85%"}, {"frequency_cm-1": 421, "symmetry": "B1g", "relative_intensity": null, "raman_active": true, "kinetic_energy": "N 97%"}, {"frequency_cm-1": 430, "symmetry": "B3g", "relative_intensity": null, "raman_active": true, "kinetic_energy": "N 99%"}, {"frequency_cm-1": 432, "symmetry": "B2g", "relative_intensity": null, "raman_active": true, "kinetic_energy": "N 99%"}, {"frequency_cm-1": 437, "symmetry": "Ag", "relative_intensity": null, "raman_active": true, "kinetic_energy": "N 95%"}, {"frequency_cm-1": 467, "symmetry": "B1u (∥ c)", "relative_intensity": 42, "raman_active": false, "kinetic_energy": "N 96%"}, {"frequency_cm-1": 543, "symmetry": "B2u (∥ b)", "relative_intensity": 0, "raman_active": false, "kinetic_energy": "N 85%"}, {"frequency_cm-1": 593, "symmetry": "B2u (∥ b)", "relative_intensity": 45, "raman_active": false, "kinetic_energy": "N 84%, Ru 16%", "motion": "stretches Ru–N antisymmetrically"}, {"frequency_cm-1": 594, "symmetry": "Ag", "relative_intensity": null, "raman_active": true, "kinetic_energy": "N 84%, Ru 15%", "motion": "stretches Ru–N antisymmetrically"}, {"frequency_cm-1": 601, "symmetry": "B3u (∥ a)", "relative_intensity": 100, "raman_active": false, "kinetic_energy": "N 90%", "motion": "stretches Ru–N antisymmetrically"}, {"frequency_cm-1": 606, "symmetry": "B1g", "relative_intensity": null, "raman_active": true, "kinetic_energy": "N 91%", "motion": "stretches Ru–N antisymmetrically"}, {"frequency_cm-1": 777, "symmetry": "B2u (∥ b)", "relative_intensity": 8, "raman_active": false, "kinetic_energy": "N 98%", "motion": "stretches Ru–N symmetrically"}, {"frequency_cm-1": 779, "symmetry": "Ag", "relative_intensity": null, "raman_active": true, "kinetic_energy": "N 98%", "motion": "stretches Ru–N symmetrically"}]}, "ground_state": {"method": "r²SCAN", "program": "dft", "energy_above_hull_meV_per_atom": 43, "magnetic_order": "antiferromagnetic", "kind_of_order_is_decided_in_this_method": false}, "notes_on_the_results": {"notes": ["The Born charges, as means over directions and each element's atoms, are 2.12 for Ca, 1.28 for Ru and −2.80 for N. A line's dipole needn't follow from the mean Born charges, since their principal values run from −2.53 to 5.43 for Ru and from −5.19 to −1.16 for N.", "The remaining notes are on the crystal's structure and ground state.", "The crystal's relaxation began in space group P6_3/mcm with 24 atoms in the primitive cell, and didn't keep that symmetry.", "The magnetic order is undecided, since the lowest states are too close to rank with confidence.", "The gap depends on the order: in r²SCAN and on the same k-points, another state, with a net moment of 1.0 μB per formula unit, has a gap that is 0.10 eV narrower.", "Without a U, the gap in r²SCAN of a compound with moments on an open d shell can be several times too narrow.", "The ground state leaves out spin–orbit coupling, which is strong on Ru, and can change or remove the moments, and with them the order and any gap."]}, "run_times": {"this_property": ["r²SCAN finite-difference Γ-point phonons with their ground state (24 atoms, 108 k-points, spin-polarised): 17 min on 16 vCPUs (AMD EPYC).", "r²SCAN single point with Berry-phase polarisation, 25 runs (24 atoms, 108 k-points, spin-polarised): 28 s to 2.2 min each on 16 vCPUs, summing to 26 min.", "HSE06 single point (24 atoms, 24 k-points, spin-polarised): 73 s on 16 vCPUs (AMD EPYC).", "HSE06 DFPT permittivity and Born charges with their ground state (24 atoms, 24 k-points, further k-points of its own for the field's response, spin-polarised): 22 min on 32 vCPUs (Intel Xeon).", "Together these used 24 vCPU-hours."]}}